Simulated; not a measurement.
{"subject": "Diffusion of Sc along the coincidence interface of Ir(111) with O-terminated α-quartz SiO2(0001)", "series": ["Solutes and the host's own atoms diffusing along the coincidence interface of Ir(111) with O-terminated α-quartz SiO2(0001), in which the moving element changes", "Diffusion of Sc along interfaces of Ir (fcc), in which the liner or cap changes"], "method": "Plane-wave PAW r²SCAN, at a cutoff of 570 eV, with no spin–orbit coupling, zero-point energy, tunnelling or entropy. The periodic cell has 146 sites and one defect, 9.8 Å from its images. Its size is fixed, as are the atoms at its second interface, 12.7 Å away through the Ir and 11.2 Å on the other side. The perfect crystal's cell has 108 sites, and meshes that are about as dense. A learned potential proposed the defect's forms and the hops between them, some of several atoms at once, from 4.5 Å into the Ir, where heights are negative, to 1.0 Å beyond the interface. The guest wasn't tried on the sites of the SiO2 or inside that, where it may lie lower. An optimiser of ours then relaxed on r²SCAN's forces the forms that might be lowest, and the forms and saddles of the lowest routes, aiming at 0.03 eV/Å, on 6 k-points and with a Gaussian smearing of 0.25 eV. Those runs had no spin. It passed by those of the host's hops that the potential, corrected by the case's DFT results, put about 0.3 eV or more under their route's top. For some lesser hop it found only a path that stays under the route's top, and no saddle. Hops in which atoms pass from site to site in a ring round the cell were left out. Each relaxed hop was traced from end to end, in steps that move no atom by more than about 1 Å, so a short one may have no points but its ends and its top. No frequencies were calculated. Each energy is a single point on 31 k-points, with a search for lower electronic states, extrapolated from a smearing of 0.15 eV. There the program solves a few k-points and interpolates to the rest, and the search's trials take a coarser mesh. The other methods are such single points on r²SCAN's deciding structures, on 31 k-points, scaled to their own volume of Ir: PBEsol (510 eV, lengths × 0.9959) and RPBE (510 eV, lengths × 1.011). Lengths, charges and moments are r²SCAN's. A route is a chain of hops that carries Sc on without end, at least partly along the named direction, and its migration barrier is its highest point over that defect's lowest form. A guest and its vacancy or extra atom travel together, within about half the cell's width, so routes on which they part are left out. Each activation energy counts from the lowest state in its own cell, so where the interface binds the mover it can have a higher one than the crystal and still carry more. An activation energy adds the cost of forming that defect from the lowest state of Sc in the same cell, with the host's atoms taken from or given to the perfect crystal.", "known_errors": "In random cases without a gap, a second search, twice as hard and on another potential, changed the easiest direction's value by 0.03 eV on average (2% of the mean value), and by over 0.1 eV in 4 of 32, and the other direction's by 0.02 eV on average (1% of the mean value), and by over 0.1 eV in 3 of 32. In tests, mostly of metals' grain boundaries, a new search in a cell of about twice the area changed the easiest direction's value by 0.15 eV on average (8% of the mean value), and by over 0.1 eV in 7 of 12, and the other direction's by 0.13 eV on average (6% of the mean value), and by over 0.1 eV in 3 of 11. One ordered boundary or interface at 0 K isn't a real one, which is more disordered and has many routes.", "lab_check": "This sort missed its lab check, of activation energies along wires' interfaces. Differences between liners or caps were off by 0.39 eV, or 128% of their measured size. Real liners and caps are often amorphous, and ours are crystals.", "clean_interface": {"method": "r²SCAN", "surface_cells_of_wire_and_partner": [13, 4], "angle_between_their_shortest_lattice_vectors_deg": 13.9, "wire_strain_percent": 0, "partner_principal_strains_percent": [-0.4, -0.4], "wire_thickness_A": 12.7, "partner_thickness_A": 11.1, "wire_atoms_in_a_full_layer": 13, "wire_atoms_added_at_the_interface": 0, "wires_outer_layers": [{"atoms": 13, "spacing_from_the_partners_first_layer_A": 1.86}], "pairs_across_the_interface": {"Ir-O": {"shortest_A": 1.94, "within_2.48_A": {"pairs_per_nm2": 14.4, "mean_A": 2.1}}, "Ir-Si": {"shortest_A": 3.01, "within_3.02_A": {"pairs_per_nm2": 1.2, "mean_A": 3.01}}}, "work_of_parting_one_layer_within_the_wire_J_m2": 5.17, "partner": "Every layer of it has distorted, by 0.25 to 0.74 Å.", "found_by": "learned potentials' searches over translations and the number of the wire's atoms, with the lowest forms relaxed in r²SCAN. The orientation and termination were chosen, and the interface was kept sharp."}, "doubts": ["Some of these results are doubtful; see the notes after them."], "in_the_perfect_crystal": [{"defect": "Sc on a site", "searched": {"PET-MAD": {"starts": 5, "forms": 1}, "r²SCAN": {"forms": 1}}, "forms": [{"form": "A", "Sc": {"neighbours_A": {"Ir": [2.74, 2.74, 2.74, 2.74, 2.74, 2.74, 2.74, 2.74, 2.74, 2.74, 2.74, 2.74]}, "next_atom_beyond_those_A": 3.83, "Voronoi_volume_A3": 14.5, "from_the_nearest_Ir_site_A": 0.0, "Bader_charge_e": 1.6}, "over_the_lowest_form_eV": {"r²SCAN": 0.0}}], "lowest_form_over_the_lowest_state_of_Sc_here_eV": {"r²SCAN": 0.0, "PBEsol": 0.0, "RPBE": 0.0}}, {"defect": "Sc in place of Ir, with one Ir vacancy", "searched": {"PET-MAD": {"starts": 20, "forms": 6, "paths": 14}, "r²SCAN": {"forms": 5, "paths": 2, "further_tops_looked_at": 1}}, "forms": [{"form": "A", "Sc": {"neighbours_A": {"Ir": [2.72, 2.72, 2.72, 2.72, 2.74, 2.74, 2.76, 2.76, 2.76, 2.76, 2.76, 2.8]}, "next_atom_beyond_those_A": 3.79, "Voronoi_volume_A3": 14.6, "from_the_nearest_Ir_site_A": 0.05, "Bader_charge_e": 1.61}, "emptiest_Ir_site_before_it_was_emptied": {"neighbours_A": {"Ir": [2.72, 2.72, 2.72, 2.72, 2.72, 2.72, 2.72, 2.72, 2.72, 2.72, 2.72, 2.72]}, "next_atom_beyond_those_A": 3.84, "Voronoi_volume_A3": 14.2}, "nearest_atom_to_that_site_now_A": 2.63, "Sc_to_that_A": 5.38, "over_the_lowest_form_eV": {"r²SCAN": 0.0}}, {"form": "B", "Sc": {"neighbours_A": {"Ir": [2.74, 2.74, 2.74, 2.74, 2.74, 2.74, 2.74, 2.74, 2.74, 2.74, 2.74, 2.74]}, "next_atom_beyond_those_A": 3.83, "Voronoi_volume_A3": 14.5, "from_the_nearest_Ir_site_A": 0.0, "Bader_charge_e": 1.6}, "emptiest_Ir_site_before_it_was_emptied": {"neighbours_A": {"Ir": [2.72, 2.72, 2.72, 2.72, 2.72, 2.72, 2.72, 2.72, 2.72, 2.72, 2.72, 2.72]}, "next_atom_beyond_those_A": 3.84, "Voronoi_volume_A3": 14.2}, "nearest_atom_to_that_site_now_A": 2.66, "Sc_to_that_A": 7.19, "over_the_lowest_form_eV": {"r²SCAN": 0.09}}, {"form": "C", "Sc": {"neighbours_A": {"Ir": [2.69, 2.69, 2.69, 2.69, 2.73, 2.73, 2.81, 2.81, 2.81, 2.81, 2.88]}, "next_atom_beyond_those_A": 3.66, "Voronoi_volume_A3": 16.2, "from_the_nearest_Ir_site_A": 0.18, "Bader_charge_e": 1.63}, "emptiest_Ir_site_before_it_was_emptied": {"neighbours_A": {"Ir": [2.72, 2.72, 2.72, 2.72, 2.72, 2.72, 2.72, 2.72, 2.72, 2.72, 2.72, 2.72]}, "next_atom_beyond_those_A": 3.84, "Voronoi_volume_A3": 14.2}, "nearest_atom_to_that_site_now_A": 2.54, "Sc_to_that_A": 2.54, "over_the_lowest_form_eV": {"r²SCAN": 0.14}}, {"form": "D", "Sc": {"neighbours_A": {"Ir": [2.73, 2.73, 2.74, 2.74, 2.74, 2.74, 2.74, 2.74, 2.74, 2.74, 2.76, 2.76]}, "next_atom_beyond_those_A": 3.83, "Voronoi_volume_A3": 14.5, "from_the_nearest_Ir_site_A": 0.01, "Bader_charge_e": 1.6}, "emptiest_Ir_site_before_it_was_emptied": {"neighbours_A": {"Ir": [2.72, 2.72, 2.72, 2.72, 2.72, 2.72, 2.72, 2.72, 2.72, 2.72, 2.72, 2.72]}, "next_atom_beyond_those_A": 3.84, "Voronoi_volume_A3": 14.2}, "nearest_atom_to_that_site_now_A": 2.67, "Sc_to_that_A": 4.7, "over_the_lowest_form_eV": {"r²SCAN": 0.23}}], "lowest_form_over_the_lowest_state_of_Sc_here_eV": {"r²SCAN": 1.53, "PBEsol": 1.78, "RPBE": 1.45}, "main_hops": [{"hop": 1, "between_forms": ["C", "C"], "atoms_that_move_A": [["Sc", 2.37]], "Sc_at_the_top": {"neighbours_A": {"Ir": [2.5, 2.51, 2.51, 2.51]}, "next_atom_beyond_those_A": 2.99, "Voronoi_volume_A3": 18.2, "Bader_charge_e": 1.63}, "top_over_its_two_ends_eV": {"r²SCAN": [1.13, 1.13]}, "top_over_the_lowest_form_eV": {"r²SCAN": 1.27}}, {"hop": 2, "between_forms": ["C", "D"], "atoms_that_move_A": [["Ir", 2.63]], "Ir_at_the_top": {"neighbours_A": {"Ir": [2.47, 2.48, 2.5, 2.52, 2.83, 2.93, 2.94, 3.0]}, "next_atom_beyond_those_A": 3.43, "Voronoi_volume_A3": 17.8, "Bader_charge_e": 0.04}, "top_over_its_two_ends_eV": {"r²SCAN": [2.51, 2.43]}, "top_over_the_lowest_form_eV": {"r²SCAN": 2.66}}], "lowest_route_in_any_direction": {"hops_in_a_repeat": 7, "repeat_A": 2.72, "highest_hop": 2, "migration_barrier_eV": {"r²SCAN": 2.66, "PBEsol": 2.76, "RPBE": 2.46}}}, {"defect": "Sc as an interstitial, or on a site beside an interstitial Ir atom", "not_calculated": "The learned potential put this defect's forms, and any routes that it found, over 1 eV above another's."}], "at_the_interface": [{"defect": "Sc on a site", "searched": {"PET-MAD": {"starts": 42, "forms": 24}, "r²SCAN": {"forms": 2}}, "forms": [{"form": "A", "Sc": {"height_A": 0.27, "neighbours_A": {"O": [2.05, 2.08, 2.21, 2.22]}, "next_atom_beyond_those_A": 2.8, "Voronoi_volume_A3": 13.9, "from_the_nearest_Ir_site_A": 1.29, "Bader_charge_e": 1.95}, "over_the_lowest_form_eV": {"r²SCAN": 0.0}}]}, {"defect": "Sc in place of Ir, with one Ir vacancy", "searched": {"PET-MAD": {"starts": 292, "forms": 290, "paths": 308}, "r²SCAN": {"forms": 53, "paths": 19, "further_tops_looked_at": 28}}, "forms": [{"form": "A", "Sc": {"height_A": 0.49, "neighbours_A": {"O": [2.06, 2.07, 2.25, 2.28, 2.49]}, "next_atom_beyond_those_A": 2.63, "Voronoi_volume_A3": 14.0, "from_the_nearest_Ir_site_A": 1.51, "Bader_charge_e": 1.98}, "emptiest_Ir_site_before_it_was_emptied": {"height_A": -0.98, "neighbours_A": {"O": [2.3, 2.79], "Ir": [2.63, 2.64, 2.66, 2.68, 2.72, 2.72, 2.72, 2.74, 2.76]}, "next_atom_beyond_those_A": 3.38, "Voronoi_volume_A3": 14.3}, "nearest_atom_to_that_site_now_A": 2.39, "Sc_to_that_A": 3.02, "host_atoms_well_off_their_sites": 2, "over_the_lowest_form_eV": {"r²SCAN": 0.0}}, {"form": "B", "Sc": {"height_A": 0.83, "neighbours_A": {"O": [2.0, 2.02, 2.06, 2.26]}, "next_atom_beyond_those_A": 2.78, "Voronoi_volume_A3": 14.1, "from_the_nearest_Ir_site_A": 1.95, "Bader_charge_e": 2.0}, "emptiest_Ir_site_before_it_was_emptied": {"height_A": -0.67, "neighbours_A": {"O": [2.12, 2.17]}, "next_atom_beyond_those_A": 2.66, "Voronoi_volume_A3": 13.6}, "nearest_atom_to_that_site_now_A": 2.26, "Sc_to_that_A": 3.73, "over_the_lowest_form_eV": {"r²SCAN": 1.38}}, {"form": "C", "Sc": {"height_A": -0.23, "neighbours_A": {"O": [1.9, 2.05]}, "next_atom_beyond_those_A": 2.78, "Voronoi_volume_A3": 15.9, "from_the_nearest_Ir_site_A": 0.46, "Bader_charge_e": 1.86}, "emptiest_Ir_site_before_it_was_emptied": {"height_A": -0.95, "neighbours_A": {"O": [2.15]}, "next_atom_beyond_those_A": 2.64, "Voronoi_volume_A3": 14.3}, "nearest_atom_to_that_site_now_A": 2.61, "Sc_to_that_A": 2.62, "over_the_lowest_form_eV": {"r²SCAN": 1.45}}, {"form": "D", "Sc": {"height_A": 0.84, "neighbours_A": {"O": [2.01, 2.12, 2.23]}, "next_atom_beyond_those_A": 2.46, "Voronoi_volume_A3": 13.9, "from_the_nearest_Ir_site_A": 1.82, "Bader_charge_e": 1.93}, "emptiest_Ir_site_before_it_was_emptied": {"height_A": -1.0, "neighbours_A": {"O": [2.06]}, "next_atom_beyond_those_A": 2.62, "Voronoi_volume_A3": 13.9}, "nearest_atom_to_that_site_now_A": 2.21, "Sc_to_that_A": 3.98, "host_atoms_well_off_their_sites": 1, "over_the_lowest_form_eV": {"r²SCAN": 1.73}}, {"form": "E", "Sc": {"height_A": 0.89, "neighbours_A": {"O": [1.97, 2.15, 2.21, 2.46, 2.47], "Ir": [2.56], "Si": [2.6]}, "next_atom_beyond_those_A": 2.91, "Voronoi_volume_A3": 13.3, "from_the_nearest_Ir_site_A": 1.93, "Bader_charge_e": 1.92}, "emptiest_Ir_site_before_it_was_emptied": {"height_A": -0.99, "neighbours_A": {"Ir": [2.62, 2.64, 2.66, 2.68, 2.69, 2.7, 2.71, 2.75, 2.78]}, "next_atom_beyond_those_A": 3.07, "Voronoi_volume_A3": 16.3}, "nearest_atom_to_that_site_now_A": 2.56, "Sc_to_that_A": 4.31, "host_atoms_well_off_their_sites": 1, "over_the_lowest_form_eV": {"r²SCAN": 2.08}}], "main_hops": [{"hop": 1, "between_forms": ["B", "C"], "atoms_that_move_A": [["Sc", 3.44], ["O", 0.96]], "Sc_at_the_top": {"height_A": 0.09, "neighbours_A": {"O": [1.9, 2.16, 2.2]}, "next_atom_beyond_those_A": 2.61, "Voronoi_volume_A3": 17.0, "Bader_charge_e": 1.92}, "top_over_its_two_ends_eV": {"r²SCAN": [1.08, 1.01]}, "top_over_the_lowest_form_eV": {"r²SCAN": 2.46}}, {"hop": 2, "between_forms": ["E", "D"], "atoms_that_move_A": [["Ir", 2.77]], "Ir_at_the_top": {"height_A": -0.93, "neighbours_A": {"O": [2.17], "Ir": [2.41, 2.52]}, "next_atom_beyond_those_A": 2.9, "Voronoi_volume_A3": 20.1, "Bader_charge_e": 0.23}, "top_over_its_two_ends_eV": {"r²SCAN": [1.49, 1.84]}, "top_over_the_lowest_form_eV": {"r²SCAN": 3.57}}], "lowest_route_along_[-101]": {"highest_hop": 2, "migration_barrier_eV": {"r²SCAN": 3.57, "PBEsol": 3.6, "RPBE": 3.48}}, "lowest_route_along_[1-21]": {"highest_hop": 2, "migration_barrier_eV": {"r²SCAN": 3.57, "PBEsol": 3.6, "RPBE": 3.48}}}, {"defect": "Sc as an interstitial, or on a site beside an interstitial Ir atom", "searched": {"PET-MAD": {"starts": 307, "forms": 104, "paths": 139}, "r²SCAN": {"forms": 10, "paths": 8, "further_tops_looked_at": 17}}, "forms": [{"form": "A", "Sc": {"height_A": 1.31, "neighbours_A": {"O": [1.95, 2.13, 2.17, 2.24, 2.28]}, "next_atom_beyond_those_A": 2.6, "Voronoi_volume_A3": 12.0, "from_the_nearest_Ir_site_A": 2.56, "Bader_charge_e": 1.93}, "host_atoms_well_off_their_sites": 1, "over_the_lowest_form_eV": {"r²SCAN": 0.0}}, {"form": "B", "Sc": {"height_A": 1.33, "neighbours_A": {"O": [1.94, 2.14, 2.17, 2.25, 2.26]}, "next_atom_beyond_those_A": 2.62, "Voronoi_volume_A3": 12.0, "from_the_nearest_Ir_site_A": 2.58, "Bader_charge_e": 1.93}, "host_atoms_well_off_their_sites": 1, "over_the_lowest_form_eV": {"r²SCAN": 0.01}}, {"form": "C", "Sc": {"height_A": 1.27, "neighbours_A": {"O": [1.96, 2.1, 2.2, 2.21, 2.31]}, "next_atom_beyond_those_A": 2.61, "Voronoi_volume_A3": 11.8, "from_the_nearest_Ir_site_A": 2.51, "Bader_charge_e": 1.93}, "host_atoms_well_off_their_sites": 1, "over_the_lowest_form_eV": {"r²SCAN": 0.02}}, {"form": "D", "Sc": {"height_A": 1.37, "neighbours_A": {"O": [2.05, 2.14, 2.31, 2.38, 2.4, 2.52], "Ir": [2.53], "Si": [2.7]}, "next_atom_beyond_those_A": 2.98, "Voronoi_volume_A3": 12.3, "from_the_nearest_Ir_site_A": 2.35, "Bader_charge_e": 1.95}, "host_atoms_well_off_their_sites": 4, "over_the_lowest_form_eV": {"r²SCAN": 0.07}}, {"form": "E", "Sc": {"height_A": 1.23, "neighbours_A": {"O": [1.85, 2.16, 2.19, 2.25]}, "next_atom_beyond_those_A": 2.61, "Voronoi_volume_A3": 12.5, "from_the_nearest_Ir_site_A": 2.19, "Bader_charge_e": 1.91}, "host_atoms_well_off_their_sites": 4, "over_the_lowest_form_eV": {"r²SCAN": 0.95}}], "main_hops": [{"hop": 1, "between_forms": ["E", "one that isn't listed"], "atoms_that_move_A": [["Sc", 4.16], ["O", 1.07], ["O", 0.84], ["O", 0.81]], "Sc_at_the_top": {"height_A": 1.11, "neighbours_A": {"O": [2.0, 2.05, 2.15, 2.25]}, "next_atom_beyond_those_A": 2.55, "Voronoi_volume_A3": 11.6, "Bader_charge_e": 1.9}, "top_over_the_lowest_form_eV": {"r²SCAN": 1.35}}, {"hop": 2, "between_forms": ["D", "C"], "atoms_that_move_A": [["Sc", 3.43], ["O", 0.87]], "Sc_at_the_top": {"height_A": 1.48, "neighbours_A": {"O": [1.98, 2.06, 2.18, 2.28]}, "next_atom_beyond_those_A": 2.75, "Voronoi_volume_A3": 13.2, "Bader_charge_e": 1.97}, "top_over_its_two_ends_eV": {"r²SCAN": [1.3, 1.34]}, "top_over_the_lowest_form_eV": {"r²SCAN": 1.37}}, {"hop": 3, "between_forms": ["A", "E"], "atoms_that_move_A": [["Sc", 4.32], ["O", 1.16], ["O", 1.16], ["O", 0.95]], "Sc_at_the_top": {"height_A": 1.37, "neighbours_A": {"O": [1.92, 2.09, 2.23, 2.37]}, "next_atom_beyond_those_A": 2.52, "Voronoi_volume_A3": 13.5, "Bader_charge_e": 1.95}, "top_over_its_two_ends_eV": {"r²SCAN": [1.45, 0.51]}, "top_over_the_lowest_form_eV": {"r²SCAN": 1.45}}], "lowest_route_along_[-101]": {"highest_hop": 3}, "lowest_route_along_[1-21]": {"highest_hop": 3}}], "result": {"in the perfect crystal": {"carried_in_r²SCAN_by": "Sc in place of Ir, with one Ir vacancy", "activation_energy_eV": {"r²SCAN": 4.19, "PBEsol": 4.54, "RPBE": 3.91}}, "along [-101]": {"carried_in_r²SCAN_by": "Sc as an interstitial, or on a site beside an interstitial Ir atom", "activation_energy_eV": {"r²SCAN": 2.01, "PBEsol": 1.95, "RPBE": 2.16}}, "along [1-21]": {"carried_in_r²SCAN_by": "Sc as an interstitial, or on a site beside an interstitial Ir atom", "activation_energy_eV": {"r²SCAN": 2.01, "PBEsol": 1.95, "RPBE": 2.16}}, "segregation_energy_eV_negative_if_bound": {"r²SCAN": -3.88, "PBEsol": -3.62, "RPBE": -3.62}, "easiest_top_over_the_lowest_state_in_the_perfect_crystal_eV": {"r²SCAN": -1.87, "PBEsol": -1.67, "RPBE": -1.46}, "easiest_direction_less_the_perfect_crystal_eV": {"r²SCAN": -2.18, "PBEsol": -2.59, "RPBE": -1.75}, "with_the_segregation_energy_counted": {"about": "That difference plus the segregation energy is the change in the activation energy of the flux of Sc, while it's dilute and in equilibrium with the perfect crystal. A strongly bound one soon fills its sites, and then gains less.", "easiest_direction_less_the_perfect_crystal_eV": {"r²SCAN": -6.06, "PBEsol": -6.21, "RPBE": -5.37}, "agreement": "The methods agree on the sign. In r²SCAN, PBEsol and RPBE that flux has a lower activation energy along the interface. They span 0.84 eV, or 14% of the largest."}, "log10_rates": {"about": "The common logarithm of (kT/h) exp(−E/kT), per second, with that activation energy as E. The prefactor is assumed, and entropies and correlation are left out, so it may be off by a few powers of ten.", "at_100_C": {"perfect crystal": {"r²SCAN": -43.7, "PBEsol": -48.4, "RPBE": -39.9, "spread": 8.5}}, "at_400_C": {"perfect crystal": {"r²SCAN": -18.2, "PBEsol": -20.8, "RPBE": -16.1, "spread": 4.7}}}}, "structures": {"of": "Sc as an interstitial, or on a site beside an interstitial Ir atom, at the interface, relaxed in r²SCAN", "cell_A": [[9.5154, 2.3545, 0.0], [-6.7967, 7.0634, 0.0], [0.8996, 0.0481, 23.8872]], "interface_at_z_A": 11.94, "symbols": "Si Si Si Si O O O O O O O O Ir Ir Ir Ir Ir Ir Ir Ir Ir Ir Ir Ir Ir O O O O O O O O Si Si Si Si O O O O O O O O Si Si Si Si O O O O O O O O Si Si Si Si O O O O O O O O Si Si Si Si O O O O O O O O Ir Ir Ir Ir Ir Ir Ir Ir Ir Ir Ir Ir Ir Ir Ir Ir Ir Ir Ir Ir Ir Ir Ir Ir Ir Ir Ir Ir Ir Ir Ir Ir Ir Ir Ir Ir Ir Ir Ir Ir Ir Ir Ir Ir Ir Ir Ir Ir Ir Ir Ir Ir Ir Ir Ir Ir Ir Ir Ir Ir Ir Ir Ir Ir Ir Sc", "lowest_form_A": [[6.92, 3.02, 21.11], [3.66, 5.94, 20.97], [1.98, 1.24, 21.06], [-1.11, 5.53, 21.12], [6.95, 1.86, 22.28], [3.87, 4.54, 21.79], [-5.1, 6.9, 21.82], [-1.07, 4.18, 21.99], [-1.36, 6.79, 22.16], [1.69, 2.42, 22.22], [2.85, 6.95, 21.95], [6.92, 4.42, 21.89], [-5.23, 6.78, 23.82], [-0.68, 2.0, 0.01], [-2.09, 4.31, 0.05], [-2.53, 6.75, 23.87], [1.99, 2.03, 0.01], [0.62, 4.4, 0.06], [-0.79, 6.67, 0.04], [4.71, 2.02, 0.02], [4.2, 4.46, 23.78], [2.86, 6.81, 23.87], [7.37, 2.01, 0.01], [6.94, 4.45, 23.86], [4.71, 6.74, 0.04], [-1.73, 7.9, 13.15], [2.06, 5.02, 13.01], [-0.57, 0.19, 12.95], [5.48, 5.23, 12.97], [0.82, 7.27, 13.05], [3.19, 2.71, 12.96], [4.77, 7.75, 12.71], [-0.78, 2.8, 12.85], [1.06, 5.89, 13.89], [4.15, 1.91, 13.93], [5.33, 6.62, 13.78], [-0.52, 1.55, 13.84], [5.35, 2.86, 14.62], [1.71, 6.36, 15.3], [0.8, 1.7, 14.7], [-2.89, 4.94, 14.49], [-0.33, 5.17, 14.27], [3.38, 1.28, 15.18], [4.32, 6.29, 14.98], [7.73, 3.44, 14.81], [6.47, 3.06, 15.8], [3.13, 6.01, 15.98], [1.9, 1.21, 15.78], [-1.53, 5.08, 15.34], [6.68, 1.6, 16.42], [3.1, 4.46, 16.45], [-5.12, 6.75, 16.21], [-1.39, 3.72, 16.24], [-1.41, 6.34, 16.36], [1.8, 2.2, 17.04], [3.31, 6.98, 17.25], [6.31, 4.22, 16.86], [-0.7, 7.44, 17.33], [2.43, 3.56, 17.63], [3.82, 8.47, 17.58], [7.31, 5.37, 17.45], [-1.82, 8.04, 18.33], [1.21, 4.36, 18.3], [2.6, 9.43, 18.01], [6.32, 6.4, 18.15], [0.57, 6.87, 18.14], [3.61, 3.2, 18.66], [-4.59, 6.1, 18.76], [-1.16, 2.37, 18.48], [1.22, 5.76, 19.13], [4.44, 2.05, 19.42], [-3.62, 4.97, 19.4], [9.14, 3.48, 19.14], [5.68, 2.77, 20.12], [2.75, 5.93, 19.62], [1.0, 1.61, 19.82], [-2.27, 5.58, 20.0], [0.31, 5.72, 20.44], [3.49, 1.34, 20.51], [5.12, 6.48, 20.53], [8.26, 2.78, 20.27], [-4.8, 5.96, 2.13], [0.65, 1.23, 2.19], [-0.72, 3.58, 2.19], [-2.09, 5.93, 2.21], [3.35, 1.25, 2.13], [2.02, 3.6, 2.18], [0.64, 5.96, 2.12], [-0.72, 8.3, 2.22], [4.7, 3.6, 2.12], [3.35, 5.96, 2.14], [2.01, 8.31, 2.11], [7.44, 3.6, 2.11], [6.06, 5.94, 2.17], [-3.42, 5.16, 4.38], [-4.78, 7.5, 4.36], [0.67, 2.79, 4.39], [-0.7, 5.14, 4.37], [-2.06, 7.51, 4.4], [3.38, 2.8, 4.36], [2.03, 5.15, 4.37], [0.67, 7.5, 4.36], [6.1, 2.79, 4.38], [4.73, 5.14, 4.38], [3.38, 7.49, 4.38], [8.82, 2.79, 4.36], [-2.07, 2.79, 4.36], [-2.05, 4.36, 6.61], [-3.4, 6.71, 6.61], [2.04, 2.01, 6.59], [0.67, 4.36, 6.59], [-0.68, 6.72, 6.59], [4.75, 2.0, 6.61], [3.39, 4.36, 6.6], [2.03, 6.71, 6.6], [7.47, 2.01, 6.6], [6.11, 4.37, 6.59], [4.75, 6.71, 6.6], [-6.12, 6.71, 6.59], [-0.68, 2.01, 6.59], [-0.67, 3.58, 8.77], [-2.03, 5.95, 8.84], [3.43, 1.24, 8.81], [2.04, 3.57, 8.86], [0.71, 5.91, 8.79], [-0.65, 8.26, 8.81], [4.74, 3.58, 8.8], [3.42, 5.9, 8.87], [2.07, 8.25, 8.82], [7.5, 3.57, 8.78], [6.15, 5.92, 8.84], [-4.75, 5.92, 8.75], [0.7, 1.22, 8.79], [0.67, 2.8, 10.98], [-0.67, 5.14, 10.93], [-1.99, 7.51, 11.06], [3.43, 2.79, 10.99], [2.07, 5.11, 11.02], [0.74, 7.44, 10.97], [6.16, 2.8, 10.89], [4.88, 5.12, 11.02], [3.5, 7.51, 10.97], [8.89, 2.75, 10.92], [-1.96, 2.8, 10.99], [-3.38, 5.21, 10.97], [2.08, 0.46, 10.9], [0.1, 9.06, 13.25]], "top_of_the_easiest_route_A": [[6.92, 3.02, 21.11], [3.66, 5.94, 20.97], [1.98, 1.24, 21.06], [-1.11, 5.53, 21.12], [6.95, 1.86, 22.28], [3.87, 4.54, 21.79], [-5.1, 6.9, 21.82], [-1.07, 4.18, 21.99], [-1.36, 6.79, 22.16], [1.69, 2.42, 22.22], [2.85, 6.95, 21.95], [6.92, 4.42, 21.89], [-5.23, 6.78, 23.82], [-0.68, 2.0, 0.01], [-2.09, 4.31, 0.05], [-2.53, 6.75, 23.87], [1.99, 2.03, 0.01], [0.62, 4.4, 0.06], [-0.79, 6.67, 0.04], [4.71, 2.02, 0.02], [4.2, 4.46, 23.78], [2.86, 6.81, 23.87], [7.37, 2.01, 0.01], [6.94, 4.45, 23.86], [4.71, 6.74, 0.04], [-1.98, 7.64, 13.02], [2.0, 5.18, 13.03], [-0.98, 0.94, 12.94], [5.54, 5.35, 13.1], [0.76, 7.5, 13.03], [3.71, 2.95, 12.99], [4.86, 7.86, 12.72], [-0.55, 2.66, 14.65], [0.98, 6.12, 13.85], [4.6, 1.93, 13.88], [5.24, 6.76, 13.85], [-0.21, 1.12, 14.37], [5.96, 2.64, 14.46], [1.58, 6.46, 15.32], [1.37, 0.87, 14.41], [-2.81, 4.75, 14.54], [-0.41, 5.31, 14.2], [3.78, 1.52, 15.23], [4.14, 6.54, 14.94], [8.46, 2.54, 15.39], [6.91, 2.81, 15.77], [3.01, 6.16, 16.01], [2.32, 1.12, 15.71], [-1.47, 5.26, 15.42], [6.56, 1.82, 16.96], [3.1, 4.63, 16.49], [-4.54, 6.77, 16.5], [-1.33, 4.19, 16.62], [-1.4, 6.66, 16.22], [1.8, 2.3, 16.68], [3.31, 7.15, 17.23], [6.73, 4.34, 16.33], [-0.7, 7.44, 17.47], [2.47, 3.52, 17.51], [4.0, 8.53, 17.65], [7.36, 5.4, 17.39], [-1.79, 7.76, 18.61], [1.3, 4.2, 18.39], [2.79, 9.53, 17.99], [6.16, 6.12, 18.2], [0.58, 6.67, 18.08], [3.68, 2.98, 18.43], [-4.57, 5.99, 18.93], [-1.17, 2.35, 18.45], [1.24, 5.64, 19.14], [4.46, 1.98, 19.43], [-3.6, 4.8, 19.43], [9.16, 3.5, 19.13], [5.67, 2.8, 20.13], [2.78, 5.9, 19.61], [1.0, 1.65, 19.85], [-2.21, 5.4, 19.96], [0.34, 5.7, 20.46], [3.49, 1.4, 20.57], [5.16, 6.42, 20.64], [8.25, 2.77, 20.24], [-4.8, 5.98, 2.13], [0.65, 1.25, 2.19], [-0.72, 3.6, 2.19], [-2.09, 5.94, 2.21], [3.35, 1.26, 2.14], [2.03, 3.62, 2.18], [0.64, 5.98, 2.12], [-0.72, 8.32, 2.22], [4.71, 3.62, 2.12], [3.35, 5.97, 2.14], [2.01, 8.33, 2.11], [7.44, 3.62, 2.11], [6.06, 5.95, 2.17], [-3.43, 5.2, 4.38], [-4.78, 7.53, 4.37], [0.67, 2.83, 4.38], [-0.7, 5.18, 4.37], [-2.05, 7.54, 4.41], [3.38, 2.83, 4.37], [2.03, 5.19, 4.37], [0.67, 7.53, 4.37], [6.1, 2.83, 4.38], [4.73, 5.18, 4.38], [3.38, 7.53, 4.39], [8.82, 2.83, 4.36], [-2.07, 2.83, 4.36], [-2.04, 4.41, 6.59], [-3.4, 6.77, 6.61], [2.05, 2.06, 6.6], [0.69, 4.42, 6.57], [-0.67, 6.78, 6.6], [4.75, 2.06, 6.61], [3.4, 4.41, 6.62], [2.04, 6.76, 6.6], [7.47, 2.05, 6.58], [6.11, 4.41, 6.59], [4.74, 6.77, 6.59], [-6.12, 6.76, 6.6], [-0.67, 2.05, 6.6], [-0.63, 3.67, 8.72], [-2.02, 6.01, 8.83], [3.44, 1.3, 8.84], [2.08, 3.66, 8.84], [0.72, 6.01, 8.84], [-0.65, 8.32, 8.86], [4.76, 3.64, 8.82], [3.42, 5.98, 8.9], [2.06, 8.34, 8.89], [7.49, 3.61, 8.73], [6.11, 6.02, 8.75], [-4.75, 6.0, 8.77], [0.7, 1.28, 8.8], [0.7, 2.88, 10.93], [-0.67, 5.18, 10.94], [-1.99, 7.58, 11.04], [3.46, 2.88, 11.04], [2.06, 5.2, 11.05], [0.72, 7.57, 11.05], [6.18, 2.9, 10.91], [4.89, 5.22, 11.03], [3.48, 7.62, 11.01], [8.87, 2.91, 10.99], [-1.96, 2.88, 10.8], [-3.38, 5.27, 10.97], [2.04, 0.56, 10.93], [0.82, 12.36, 13.32]]}, "notes_on_the_results": {"doubts": ["For Sc in place of Ir, with one Ir vacancy, at the interface: in its lowest form the two sides have sheared by 0.4 Å, which one defect couldn't do to a wide interface, so its energy depends on the cell's coverage.", "For Sc as an interstitial, or on a site beside an interstitial Ir atom, at the interface: the host can rebuild around it into a structure that is 0.49 eV lower in r²SCAN, at the relaxations' settings. That was set aside, so its forms here are only metastable, and a route through rebuilt ones might have a lower top.", "For Sc as an interstitial, or on a site beside an interstitial Ir atom, at the interface: it probably lies lower just beyond the searched zone, so it may not stay at the interface.", "For Sc as an interstitial, or on a site beside an interstitial Ir atom, at the interface: its highest hop along [-101] moves 4 atoms at once, by 7.6 Å in all, in a cell only 9.8 Å wide, so its barrier may depend on that width.", "For Sc as an interstitial, or on a site beside an interstitial Ir atom, at the interface: its highest hop along [1-21] moves 4 atoms at once, by 7.6 Å in all, in a cell only 9.8 Å wide, so its barrier may depend on that width."]}, "run_times": ["search for forms and paths on the learned potential PET-MAD, 37 runs (107 to 147 atoms): 2 to 4,601 s each on 8 vCPUs (AMD EPYC, Intel Xeon).", "search for forms and paths on the learned potential PET-MAD, 2 runs (145 to 147 atoms): 6,869 to 8,272 s each on 16 vCPUs (Intel Xeon).", "force constants on the learned potential PET-MAD, from which DFT's optimiser starts, 35 runs (145 to 147 atoms): 45 to 444 s each on 8 vCPUs (AMD EPYC, Intel Xeon).", "r²SCAN relaxations of forms, paths and saddles in the DFT code, 42 runs (145 to 147 atoms): 21 to 492 s each on one H100.", "r²SCAN single point, with a search for lower electronic states, in the DFT code, 23 runs (107 to 147 atoms): 40 to 77 s each on one H100.", "PBEsol stresses of the perfect crystal, for its lattice, in the DFT code (1 atoms): 5 s on 16 vCPUs (AMD EPYC).", "PBEsol single point, with a search for lower electronic states, in the DFT code, 9 runs (107 to 147 atoms): 23 to 38 s each on one H100.", "RPBE stresses of the perfect crystal, for its lattice, in the DFT code (1 atoms): 5 s on 16 vCPUs (AMD EPYC).", "RPBE single point, with a search for lower electronic states, in the DFT code, 9 runs (107 to 147 atoms): 25 to 31 s each on one H100.", "r²SCAN single point, with a search for lower electronic states, in the DFT code, 2 runs (108 to 146 atoms): 48 to 49 s each on one H200.", "PBEsol single point, with a search for lower electronic states, in the DFT code, 2 runs (108 to 146 atoms): 22 s each on one H200.", "RPBE single point, with a search for lower electronic states, in the DFT code, 2 runs (108 to 146 atoms): 22 to 29 s each on one H200.", "r²SCAN relaxations of forms, paths and saddles in the DFT code, 7 runs (107 to 108 atoms): 397 to 956 s each on 8 vCPUs (AMD EPYC 9755)."]}